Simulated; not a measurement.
{"material": "amorphous SiO₂/largely crystalline HfO₂ with an oxide layer of 75% Sn and 25% Mg", "family": "dipole layers between amorphous silica and largely crystalline hafnia", "design": {"dopant": "Sn", "codopant": "Mg", "share": 25}, "added_cations_1e14_per_cm2": {"Mg": 1.81, "Sn": 5.44}, "method": "Learned potentials made this structure. NEP89 quenched the two films, and PET-MAD relaxed them, and then, with every mass set to 25 u, melted the middle of the stack at 5000 K, held it at 3200 K for 4.5 ps, cooled it to 1400 K in 9 ps and then to 100 K, and relaxed it. r²SCAN at 500 eV (PAW, Γ point, dipole correction) then relaxed it for up to 12 steps, towards 0.12 eV/Å. Atoms tagged 0 stayed where the potentials put them, and those tagged 2 moved as one body. The undoped stacks' and crystalline oxides' values were calculated beforehand in the DFT code, with the same PAW files. A threshold shift is the vacuum step of a blank, which is the same stack with a layer of HfO₂, less this stack's.", "check_against_measurements": "This method missed its check: for six elements, differences between mean shifts were 0.32 V off, where 0.25 was allowed and predicting no change gives 0.44. That supports a large change's direction, and not its size. The other quantities are unchecked. No measured shift was compared for Sn.", "limits": "There is no silicon channel, gate metal or fixed charge, and the layer was put at the interface by hand. The potentials have no explicit long-range electrostatics. PET-MAD's energies favour large dipoles more than r²SCAN's do, so it probably exaggerates differences between layers. The slab's free faces can set its gap. The melt's height is fixed by an assumed volume for each oxide, which the added thickness mostly repeats.", "note": "This is one small glass. Its step scatters from glass to glass by 0.6 to 1.2 V, depending on the layer, so only the mean of many is a prediction. A state's shares are as the DFT code divides it among the atoms, and another division would give other shares.", "zero_of_the_shifts": "The blank only adds HfO₂ to HfO₂, which should shift nothing, yet its vacuum step lies 0.26 ± 0.05 V from that of the stack with no layer, for an unknown cause. So the zero of these shifts is unsure by about that much, and those from the blank were mostly more negative than the measured ones. This layer's mean shift is negative from the blank and positive from the stack with no layer, so the calculation doesn't show which way it moves a threshold.", "threshold_shift_of_all_cells_V": {"mean": -0.098, "standard_error": 0.077, "cells": 116, "mean_from_the_stack_with_no_layer": 0.179}, "r2SCAN": {"vacuum_step_hafnia_less_silica_eV": -1.209, "slab_gap_eV": 3.14, "highest_filled_state_shares": {"O": 0.96, "Si": 0.0, "Hf": 0.03, "Sn": 0.01, "Mg": 0.0}, "lowest_empty_state_shares": {"O": 0.59, "Si": 0.04, "Hf": 0.08, "Sn": 0.28, "Mg": 0.01}, "threshold_shift_V": -0.341, "largest_force_left_eV_per_angstrom": 0.055, "dopants": {"Mg": {"effective_coordination_number": 4.72, "oxygen_bond_angstrom": 2.085, "share_of_its_oxygens_on_Si": 0.8, "share_of_its_oxygens_on_Hf": 0.3}, "Sn": {"effective_coordination_number": 5.02, "oxygen_bond_angstrom": 2.052, "share_of_its_oxygens_on_Si": 0.37, "share_of_its_oxygens_on_Hf": 0.63}}, "Si_O_Si_bridges": 42, "oxygens_on_one_Si": 13, "O_O_bonds": 0}, "structure_from_the_learned_potentials": {"cell_angstrom": [10.5, 10.5, 29.0], "elements": "O O Si O O O O O O O Si O O O Si Si O O Si Si O O Si Si O O Si O Si Si O Si Si Si Si Si O Si Si O Si O Si O O O O O Si O O O O O O Si O O O O O O O Si O O Si O O O O O Hf O O Hf O O O O O Hf Hf Hf O Hf O O O O Hf O O O Hf O O Hf Hf O O O O O O O Hf O O O Hf Hf Hf O O O O O O O O Hf O O O Hf Hf Hf O Hf O Hf O O Hf O O O O Hf Hf Hf O O O Sn Sn O O O O O Sn Sn O Sn O O O O O O Mg Sn Mg O", "tags": "0101110100101101000010010111110001110000000001010000111101111101111110002112122122111122222122111122112112122111211221212211211212222112112212211111111111111111111111", "positions_angstrom": [[8.918, 8.432, 8.345], [3.345, 0.608, 12.233], [9.775, 1.052, 7.111], [7.791, 10.07, 10.073], [1.142, 8.773, 12.376], [5.584, 0.393, 11.034], [4.837, 8.443, 7.943], [10.194, 6.615, 13.249], [6.283, 1.078, 8.559], [0.777, 1.049, 6.524], [4.914, 9.368, 15.209], [5.702, 6.305, 5.514], [0.242, 0.512, 11.228], [5.131, 6.685, 9.971], [7.134, 6.383, 6.386], [10.355, 9.492, 11.754], [3.78, 4.45, 5.259], [2.109, 9.531, 5.399], [1.842, 8.138, 6.24], [5.511, 2.351, 7.913], [9.932, 8.562, 10.528], [2.535, 3.349, 7.213], [4.111, 5.93, 5.91], [8.274, 3.783, 10.484], [6.579, 3.515, 7.69], [8.509, 9.366, 16.482], [0.232, 1.639, 9.958], [3.762, 5.224, 12.071], [0.984, 7.735, 13.64], [8.474, 8.63, 9.845], [4.159, 5.885, 7.534], [8.142, 3.76, 7.412], [2.794, 3.078, 8.782], [2.72, 1.778, 13.152], [2.509, 4.428, 11.44], [10.248, 5.055, 12.572], [8.94, 2.442, 6.812], [2.239, 0.499, 6.097], [9.228, 8.556, 6.754], [8.087, 7.658, 5.985], [5.133, 6.892, 8.377], [8.111, 5.044, 6.387], [3.501, 2.99, 5.948], [4.367, 2.756, 8.982], [4.866, 2.257, 6.439], [9.934, 2.798, 10.776], [2.849, 6.98, 5.591], [6.833, 4.722, 10.51], [3.508, 9.333, 8.272], [3.264, 0.193, 7.378], [6.653, 6.576, 7.929], [2.259, 8.384, 7.809], [7.651, 7.406, 10.603], [1.109, 5.173, 11.746], [2.271, 2.93, 12.075], [4.194, 10.09, 11.307], [0.204, 7.961, 6.297], [2.595, 4.327, 9.812], [7.497, 2.266, 10.622], [6.19, 6.554, 12.431], [4.371, 8.691, 12.066], [9.027, 9.381, 12.725], [8.663, 4.085, 8.923], [6.808, 0.877, 10.106], [3.506, 9.776, 9.83], [8.928, 4.929, 11.618], [6.444, 6.231, 10.841], [1.704, 1.981, 9.361], [10.111, 3.74, 13.538], [9.102, 10.183, 6.502], [2.8, 1.732, 5.166], [9.939, 0.973, 8.731], [10.404, 7.89, 23.407], [7.457, 0.816, 18.383], [1.56, 4.942, 20.252], [6.903, 2.642, 23.41], [6.775, 3.925, 18.835], [1.656, 3.935, 23.781], [3.403, 1.166, 22.02], [1.351, 7.516, 19.76], [10.402, 9.141, 21.824], [3.403, 2.64, 23.408], [5.877, 9.845, 18.59], [9.919, 7.64, 19.833], [9.097, 9.35, 19.41], [6.196, 4.051, 16.887], [8.654, 1.496, 23.834], [3.403, 6.417, 22.022], [6.904, 6.416, 22.022], [8.652, 9.185, 23.782], [8.654, 5.304, 22.309], [8.78, 2.335, 20.388], [10.404, 6.419, 22.018], [1.652, 1.494, 23.832], [2.122, 0.682, 18.62], [0.506, 8.748, 14.828], [9.793, 7.062, 17.891], [0.114, 3.079, 19.846], [3.404, 7.891, 23.409], [5.153, 1.494, 23.833], [2.267, 2.511, 19.56], [6.873, 6.099, 17.322], [10.403, 1.168, 22.021], [10.124, 4.174, 18.382], [3.85, 7.079, 18.442], [5.154, 6.744, 23.834], [3.066, 3.209, 16.149], [6.902, 9.14, 21.825], [10.402, 3.892, 21.827], [4.703, 2.831, 17.361], [3.04, 8.4, 19.828], [8.418, 7.121, 16.381], [6.905, 7.889, 23.409], [9.412, 5.507, 15.82], [10.095, 1.143, 16.197], [5.149, 3.935, 23.782], [8.65, 3.936, 23.784], [0.971, 3.704, 15.897], [6.904, 1.167, 22.022], [2.421, 1.403, 16.694], [8.656, 6.744, 23.834], [5.153, 0.054, 22.309], [6.263, 8.089, 19.346], [0.994, 9.828, 17.46], [3.403, 3.891, 21.824], [3.213, 4.283, 19.55], [6.976, 2.163, 19.85], [1.652, 0.055, 22.306], [1.777, 6.758, 16.32], [5.153, 5.305, 22.309], [5.152, 9.185, 23.782], [8.652, 0.056, 22.309], [6.903, 3.89, 21.826], [7.687, 3.232, 15.956], [0.545, 5.372, 17.046], [1.651, 9.185, 23.78], [3.392, 9.893, 15.066], [8.54, 6.088, 20.19], [3.403, 9.139, 21.824], [10.403, 2.64, 23.41], [9.543, 2.893, 15.366], [1.652, 5.305, 22.309], [1.652, 6.744, 23.834], [1.807, 10.099, 20.262], [7.914, 7.862, 14.59], [1.461, 10.432, 15.549], [6.686, 6.126, 19.395], [4.569, 4.972, 15.881], [4.714, 7.66, 14.939], [2.592, 4.635, 17.696], [0.142, 1.324, 18.877], [2.365, 6.934, 13.734], [9.47, 0.048, 17.843], [4.213, 6.959, 12.962], [3.54, 2.511, 14.327], [3.685, 6.655, 16.53], [8.808, 1.346, 14.009], [3.769, 9.855, 18.641], [1.313, 1.177, 13.836], [5.49, 0.685, 20.12], [5.524, 9.382, 16.705], [6.086, 10.02, 14.268], [8.213, 7.358, 12.753], [8.102, 9.974, 14.521], [10.195, 1.912, 12.663], [5.017, 5.294, 20.175]]}, "structure_after_r2SCAN": {"cell_angstrom": [10.5, 10.5, 29.0], "elements": "O O Si O O O O O O O Si O O O Si Si O O Si Si O O Si Si O O Si O Si Si O Si Si Si Si Si O Si Si O Si O Si O O O O O Si O O O O O O Si O O O O O O O Si O O Si O O O O O Hf O O Hf O O O O O Hf Hf Hf O Hf O O O O Hf O O O Hf O O Hf Hf O O O O O O O Hf O O O Hf Hf Hf O O O O O O O O Hf O O O Hf Hf Hf O Hf O Hf O O Hf O O O O Hf Hf Hf O O O Sn Sn O O O O O Sn Sn O Sn O O O O O O Mg Sn Mg O", "tags": "0101110100101101000010010111110001110000000001010000111101111101111110002112122122111122222122111122112112122111211221212211211212222112112212211111111111111111111111", "positions_angstrom": [[8.918, 8.432, 8.345], [3.418, 0.663, 12.188], [9.775, 1.052, 7.111], [7.839, 10.097, 10.071], [1.241, 8.792, 12.294], [5.627, 0.398, 11.012], [4.837, 8.443, 7.943], [10.283, 6.663, 13.196], [6.283, 1.078, 8.559], [0.777, 1.049, 6.524], [5.16, 9.356, 15.111], [5.702, 6.305, 5.514], [0.31, 0.537, 11.213], [5.172, 6.7, 9.974], [7.134, 6.383, 6.386], [10.437, 9.509, 11.709], [3.78, 4.45, 5.259], [2.109, 9.531, 5.399], [1.842, 8.138, 6.24], [5.511, 2.351, 7.913], [9.991, 8.597, 10.484], [2.535, 3.349, 7.213], [4.111, 5.93, 5.91], [8.313, 3.79, 10.492], [6.579, 3.515, 7.69], [8.822, 9.374, 16.461], [0.248, 1.645, 9.941], [3.827, 5.277, 11.995], [1.087, 7.766, 13.567], [8.514, 8.655, 9.845], [4.159, 5.885, 7.534], [8.142, 3.76, 7.412], [2.794, 3.078, 8.782], [2.872, 1.861, 13.112], [2.564, 4.482, 11.391], [10.326, 5.095, 12.544], [8.94, 2.442, 6.812], [2.239, 0.499, 6.097], [9.228, 8.556, 6.754], [8.087, 7.658, 5.985], [5.133, 6.892, 8.377], [8.111, 5.044, 6.387], [3.501, 2.99, 5.948], [4.367, 2.756, 8.982], [4.866, 2.257, 6.439], [9.961, 2.807, 10.76], [2.849, 6.98, 5.591], [6.881, 4.738, 10.529], [3.508, 9.333, 8.272], [3.264, 0.193, 7.378], [6.653, 6.576, 7.929], [2.259, 8.384, 7.809], [7.703, 7.429, 10.603], [1.16, 5.219, 11.681], [2.351, 2.994, 12.053], [4.237, 10.114, 11.279], [0.204, 7.961, 6.297], [2.604, 4.358, 9.766], [7.527, 2.275, 10.622], [6.258, 6.581, 12.423], [4.429, 8.725, 12.048], [9.13, 9.402, 12.695], [8.663, 4.085, 8.923], [6.843, 0.894, 10.094], [3.517, 9.783, 9.826], [8.985, 4.927, 11.627], [6.495, 6.25, 10.83], [1.721, 1.981, 9.359], [10.26, 3.782, 13.521], [9.102, 10.183, 6.502], [2.8, 1.732, 5.166], [9.939, 0.973, 8.731], [10.888, 7.733, 23.283], [7.869, 0.797, 18.26], [2.059, 4.767, 20.137], [7.387, 2.485, 23.286], [7.267, 3.87, 18.766], [2.14, 3.778, 23.658], [3.888, 1.01, 21.896], [1.771, 7.376, 19.579], [10.886, 8.984, 21.7], [3.888, 2.483, 23.284], [6.333, 9.779, 18.458], [10.362, 7.639, 19.793], [9.546, 9.384, 19.43], [6.512, 4.07, 16.886], [9.138, 1.339, 23.71], [3.888, 6.26, 21.898], [7.389, 6.26, 21.898], [9.136, 9.028, 23.658], [9.138, 5.147, 22.185], [9.26, 2.277, 20.262], [10.889, 6.262, 21.894], [2.137, 1.337, 23.708], [2.557, 0.59, 18.52], [0.673, 8.802, 14.757], [10.126, 7.101, 17.834], [0.612, 3.04, 19.712], [3.888, 7.734, 23.285], [5.637, 1.337, 23.709], [2.721, 2.395, 19.43], [7.221, 6.024, 17.238], [10.887, 1.011, 21.897], [10.521, 4.109, 18.252], [4.35, 7.054, 18.348], [5.638, 6.587, 23.71], [3.28, 3.255, 16.091], [7.387, 8.983, 21.701], [10.887, 3.734, 21.703], [4.873, 3.106, 17.672], [3.456, 8.292, 19.717], [8.724, 7.127, 16.336], [7.389, 7.732, 23.285], [9.752, 5.552, 15.767], [10.448, 1.185, 16.185], [5.634, 3.778, 23.658], [9.134, 3.78, 23.66], [1.31, 3.765, 15.807], [7.388, 1.01, 21.898], [2.8, 1.41, 16.618], [9.14, 6.587, 23.71], [5.638, -0.103, 22.185], [6.841, 8.022, 19.147], [1.361, 9.79, 17.351], [3.887, 3.734, 21.7], [3.745, 4.118, 19.342], [7.449, 2.106, 19.796], [2.136, -0.102, 22.182], [2.107, 6.861, 16.285], [5.637, 5.148, 22.185], [5.637, 9.028, 23.658], [9.136, -0.101, 22.185], [7.387, 3.732, 21.702], [7.966, 3.22, 15.948], [0.871, 5.467, 17.025], [2.136, 9.028, 23.656], [3.65, 9.915, 14.972], [9.032, 6.028, 20.095], [3.888, 8.982, 21.7], [10.888, 2.484, 23.286], [9.833, 2.915, 15.373], [2.137, 5.148, 22.185], [2.136, 6.587, 23.71], [2.227, 9.954, 20.139], [8.097, 7.867, 14.597], [1.732, 10.448, 15.466], [7.174, 6.051, 19.33], [4.89, 4.926, 15.791], [4.906, 7.651, 14.857], [2.876, 4.738, 17.607], [0.603, 1.26, 18.801], [2.451, 6.944, 13.658], [9.852, 0.038, 17.806], [4.294, 6.988, 12.921], [3.751, 2.588, 14.249], [3.997, 6.593, 16.486], [9.043, 1.348, 14.053], [4.216, 9.787, 18.586], [1.494, 1.251, 13.835], [5.976, 0.56, 20.026], [5.84, 9.389, 16.579], [6.327, 10.007, 14.156], [8.248, 7.398, 12.74], [8.319, 9.982, 14.523], [10.341, 1.954, 12.649], [5.485, 5.22, 20.058]]}, "run_times": ["melt and quench of 2 cells with the learned potential PET-MAD, 64 runs (166 atoms): 2,126 to 6,181 s each on 4 vCPUs (AMD EPYC, Intel Xeon).", "r²SCAN relaxation, 127 runs (166 atoms): 137 to 1,280 s each on 16 vCPUs (AMD EPYC, Intel Xeon).", "HSE06 single point, 4 runs (166 atoms): 487 to 764 s each on 16 vCPUs (AMD EPYC, Intel Xeon)."]}